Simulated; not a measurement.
{"material": "amorphous SiO₂/largely crystalline HfO₂ with an oxide layer of 75% Sr and 25% In", "family": "dipole layers between amorphous silica and largely crystalline hafnia", "design": {"dopant": "Sr", "codopant": "In", "share": 25}, "added_cations_1e14_per_cm2": {"In": 1.81, "Sr": 5.44}, "method": "Learned potentials made this structure. NEP89 quenched the two films, and PET-MAD relaxed them, and then, with every mass set to 25 u, melted the middle of the stack at 5000 K, held it at 3200 K for 4.5 ps, cooled it to 1400 K in 9 ps and then to 100 K, and relaxed it. r²SCAN at 500 eV (PAW, Γ point, dipole correction) then relaxed it for up to 12 steps, towards 0.12 eV/Å. Atoms tagged 0 stayed where the potentials put them, and those tagged 2 moved as one body. The undoped stacks' and crystalline oxides' values were calculated beforehand in the DFT code, with the same PAW files. A threshold shift is the vacuum step of a blank, which is the same stack with a layer of HfO₂, less this stack's.", "check_against_measurements": "This method missed its check: for six elements, differences between mean shifts were 0.32 V off, where 0.25 was allowed and predicting no change gives 0.44. That supports a large change's direction, and not its size. The other quantities are unchecked. No measured shift was compared for In. Measured with Sr alone, in other stacks: the most negative of five caps of unknown dose (Kirsch et al., Applied Physics Letters, 2008), whose shifts were 0.25 to 0.6 V in size (Sivasubramani et al., VLSI Symposium 2007).", "limits": "There is no silicon channel, gate metal or fixed charge, and the layer was put at the interface by hand. The potentials have no explicit long-range electrostatics. PET-MAD's energies favour large dipoles more than r²SCAN's do, so it probably exaggerates differences between layers. The slab's free faces can set its gap. The melt's height is fixed by an assumed volume for each oxide, which the added thickness mostly repeats.", "note": "This is one small glass. Its step scatters from glass to glass by 0.6 to 1.2 V, depending on the layer, so only the mean of many is a prediction. A state's shares are as the DFT code divides it among the atoms, and another division would give other shares.", "zero_of_the_shifts": "The blank only adds HfO₂ to HfO₂, which should shift nothing, yet its vacuum step lies 0.26 ± 0.05 V from that of the stack with no layer, for an unknown cause. So the zero of these shifts is unsure by about that much, and those from the blank were mostly more negative than the measured ones.", "threshold_shift_of_all_cells_V": {"mean": -1.067, "standard_error": 0.08, "cells": 127, "mean_from_the_stack_with_no_layer": -0.805}, "r2SCAN": {"vacuum_step_hafnia_less_silica_eV": 0.244, "slab_gap_eV": 3.411, "highest_filled_state_shares": {"Si": 0.0, "O": 0.95, "Hf": 0.02, "Sr": 0.01, "In": 0.01}, "lowest_empty_state_shares": {"Si": 0.1, "O": 0.63, "Hf": 0.08, "Sr": 0.08, "In": 0.11}, "threshold_shift_V": -1.787, "largest_force_left_eV_per_angstrom": 0.096, "dopants": {"In": {"effective_coordination_number": 5.08, "oxygen_bond_angstrom": 2.148, "share_of_its_oxygens_on_Si": 0.36, "share_of_its_oxygens_on_Hf": 0.73}, "Sr": {"effective_coordination_number": 5.11, "oxygen_bond_angstrom": 2.517, "share_of_its_oxygens_on_Si": 0.19, "share_of_its_oxygens_on_Hf": 0.85}}, "Si_O_Si_bridges": 45, "oxygens_on_one_Si": 6, "O_O_bonds": 0}, "structure_from_the_learned_potentials": {"cell_angstrom": [10.5, 10.5, 29.0], "elements": "Si O Si Si Si O O O O Si O O Si O O O O O Si O O Si O O Si Si O Si O Si O O O O Si O O Si O Si O O O Si Si O Si Si Si O Si O O O Si O O O O O O O O Si O O O O O Si O O Hf O Hf O O O O O O Hf O O O Hf Hf O Hf O O Hf Hf Hf O O Hf O Hf O O Hf Hf Hf O Hf O O O Hf O O Hf Hf Hf O O O O O O Hf O O Hf O O O O O O O O O O Hf O O Hf Hf O O O O Sr O Sr O O O O O O Sr O Sr O In In Sr Sr", "tags": "00001001110001000001110011011001110110111000011011000011100110111100100022121212221221212222211121112112212222112212212112211122222111111211111111111111111111111", "positions_angstrom": [[8.664, 9.329, 6.201], [10.185, 8.838, 6.14], [7.684, 6.596, 6.054], [7.259, 2.282, 8.48], [7.884, 8.791, 11.575], [2.057, 10.131, 6.122], [5.978, 1.662, 7.686], [2.486, 5.674, 10.998], [3.246, 5.698, 13.613], [2.806, 2.391, 9.038], [9.453, 3.037, 5.207], [3.985, 9.291, 7.597], [4.941, 5.082, 6.227], [9.877, 10.222, 9.265], [10.035, 4.465, 7.456], [1.264, 8.725, 8.185], [8.048, 9.364, 7.721], [1.68, 3.224, 8.253], [7.469, 8.053, 8.52], [3.84, 9.666, 12.818], [3.56, 7.323, 9.382], [1.356, 1.056, 11.287], [6.226, 5.941, 5.711], [8.746, 0.332, 5.59], [5.264, 4.36, 9.137], [3.847, 6.392, 10.67], [8.416, 2.32, 7.364], [9.118, 0.674, 10.314], [4.186, 3.183, 9.25], [5.539, 1.998, 6.14], [4.389, 0.881, 5.87], [0.456, 4.668, 9.954], [0.161, 7.994, 10.472], [7.86, 1.467, 9.728], [3.386, 0.126, 6.911], [2.325, 2.108, 10.552], [10.266, 1.561, 11.046], [2.026, 5.938, 6.074], [8.474, 10.319, 11.554], [4.841, 8.981, 11.804], [6.753, 3.716, 9.078], [6.88, 1.986, 5.217], [7.811, 8.13, 5.452], [4.512, 8.522, 8.898], [0.859, 4.606, 8.37], [3.623, 3.01, 13.881], [2.551, 4.226, 13.885], [1.22, 8.806, 6.564], [1.086, 4.995, 11.431], [5.082, 5.351, 10.428], [9.922, 4.499, 5.827], [8.8, 5.603, 5.432], [1.813, 5.718, 7.675], [5.887, 7.891, 8.38], [10.496, 7.6, 12.059], [1.429, 3.96, 12.636], [6.419, 8.869, 12.246], [4.932, 5.23, 7.831], [3.539, 5.602, 5.609], [1.624, 10.154, 10.48], [2.175, 1.602, 15.977], [0.9, 5.006, 5.311], [4.794, 9.439, 10.234], [0.649, 9.237, 9.574], [7.827, 8.152, 10.089], [8.947, 7.99, 12.485], [4.967, 3.49, 5.916], [1.839, 7.519, 5.821], [1.446, 0.934, 12.862], [8.409, 1.913, 5.793], [7.998, 6.759, 7.668], [3.024, 1.074, 8.155], [6.212, 5.206, 22.267], [7.324, 3.456, 21.977], [4.277, 10.356, 19.772], [10.045, 10.454, 21.779], [4.849, 5.042, 16.154], [7.654, 1.707, 23.791], [0.936, 7.313, 17.869], [4.845, 1.703, 23.743], [10.044, 3.449, 21.775], [3.548, 10.453, 23.366], [4.758, 10.34, 17.843], [2.076, 10.452, 21.974], [7.325, 10.458, 21.977], [5.066, 9.439, 16.017], [0.96, 1.703, 22.256], [5.832, 5.202, 20.075], [0.962, 8.703, 22.259], [2.404, 8.704, 23.788], [2.403, 1.706, 23.782], [8.8, 3.453, 23.364], [0.962, 5.202, 22.257], [0.35, 1.615, 16.738], [9.396, 1.41, 18.398], [8.794, 9.215, 18.794], [6.213, 8.707, 22.265], [9.754, 2.644, 15.489], [1.808, 7.141, 19.536], [8.487, 5.761, 17.935], [4.796, 10.456, 21.783], [5.075, 7.139, 19.572], [1.959, 3.258, 19.485], [8.799, 10.456, 23.366], [7.656, 5.204, 23.793], [5.121, 3.267, 19.625], [10.098, 1.704, 23.735], [4.846, 5.205, 23.741], [2.074, 6.953, 21.975], [6.21, 1.706, 22.266], [6.412, 3.27, 18.009], [3.589, 3.856, 18.44], [3.548, 6.952, 23.367], [3.546, 3.453, 23.366], [10.327, 10.41, 19.488], [10.043, 6.952, 21.775], [4.846, 8.703, 23.738], [1.16, 8.218, 12.939], [2.403, 5.203, 23.787], [2.707, 9.415, 15.321], [6.076, 1.551, 20.134], [8.802, 6.954, 23.367], [7.656, 8.71, 23.792], [0.838, 1.682, 20.189], [6.639, 5.14, 17.165], [3.481, 6.488, 18.49], [4.795, 6.954, 21.782], [10.098, 5.201, 23.732], [4.795, 3.454, 21.783], [2.075, 3.455, 21.97], [10.098, 8.699, 23.735], [4.782, 7.793, 14.838], [0.801, 8.74, 20.228], [5.937, 8.887, 20.113], [3.507, 1.779, 19.798], [0.854, 8.81, 16.372], [0.745, 3.369, 17.972], [7.324, 6.957, 21.982], [8.205, 7.876, 17.482], [2.921, 7.824, 13.978], [1.026, 10.201, 17.922], [1.834, 7.098, 15.493], [9.572, 7.811, 16.096], [3.405, 8.541, 19.845], [7.213, 0.602, 18.124], [4.335, 7.383, 11.883], [9.588, 1.061, 13.776], [10.39, 10.418, 15.589], [6.987, 9.223, 16.494], [0.014, 5.986, 12.126], [1.871, 4.376, 15.369], [6.199, 7.05, 17.884], [7.484, 5.206, 15.443], [9.973, 5.166, 15.853], [5.029, 0.605, 15.056], [9.168, 3.756, 19.383], [1.288, 5.153, 20.114], [3.039, 0.827, 14.212], [2.942, 5.703, 16.638], [5.693, 5.727, 13.962], [4.264, 2.615, 16.338]]}, "structure_after_r2SCAN": {"cell_angstrom": [10.5, 10.5, 29.0], "elements": "Si O Si Si Si O O O O Si O O Si O O O O O Si O O Si O O Si Si O Si O Si O O O O Si O O Si O Si O O O Si Si O Si Si Si O Si O O O Si O O O O O O O O Si O O O O O Si O O Hf O Hf O O O O O O Hf O O O Hf Hf O Hf O O Hf Hf Hf O O Hf O Hf O O Hf Hf Hf O Hf O O O Hf O O Hf Hf Hf O O O O O O Hf O O Hf O O O O O O O O O O Hf O O Hf Hf O O O O Sr O Sr O O O O O O Sr O Sr O In In Sr Sr", "tags": "00001001110001000001110011011001110110111000011011000011100110111100100022121212221221212222211121112112212222112212212112211122222111111211111111111111111111111", "positions_angstrom": [[8.664, 9.329, 6.201], [10.185, 8.838, 6.14], [7.684, 6.596, 6.054], [7.259, 2.282, 8.48], [7.885, 8.774, 11.569], [2.057, 10.131, 6.122], [5.978, 1.662, 7.686], [2.451, 5.679, 10.943], [3.287, 5.594, 13.525], [2.802, 2.386, 9.042], [9.453, 3.037, 5.207], [3.985, 9.291, 7.597], [4.941, 5.082, 6.227], [9.87, 10.188, 9.256], [10.035, 4.465, 7.456], [1.264, 8.725, 8.185], [8.048, 9.364, 7.721], [1.68, 3.224, 8.253], [7.469, 8.053, 8.52], [3.812, 9.643, 12.775], [3.559, 7.316, 9.36], [1.351, 1.042, 11.277], [6.226, 5.941, 5.711], [8.746, 0.332, 5.59], [5.257, 4.352, 9.134], [3.827, 6.382, 10.652], [8.416, 2.32, 7.364], [9.119, 0.656, 10.296], [4.187, 3.171, 9.228], [5.539, 1.998, 6.14], [4.389, 0.881, 5.87], [0.428, 4.659, 9.938], [0.181, 7.965, 10.476], [7.857, 1.452, 9.713], [3.386, 0.126, 6.911], [2.332, 2.09, 10.549], [10.269, 1.551, 11.001], [2.026, 5.938, 6.074], [8.465, 10.301, 11.527], [4.834, 8.965, 11.791], [6.752, 3.715, 9.073], [6.88, 1.986, 5.217], [7.811, 8.13, 5.452], [4.512, 8.522, 8.898], [0.859, 4.606, 8.37], [3.634, 2.889, 13.784], [2.593, 4.125, 13.814], [1.22, 8.806, 6.564], [1.075, 4.97, 11.413], [5.063, 5.336, 10.42], [9.922, 4.499, 5.827], [8.8, 5.603, 5.432], [1.813, 5.718, 7.675], [5.887, 7.891, 8.38], [10.496, 7.559, 12.062], [1.443, 3.91, 12.575], [6.416, 8.845, 12.223], [4.932, 5.23, 7.831], [3.539, 5.602, 5.609], [1.624, 10.145, 10.466], [2.232, 1.52, 15.962], [0.9, 5.006, 5.311], [4.796, 9.438, 10.222], [0.648, 9.218, 9.582], [7.838, 8.132, 10.081], [8.95, 7.972, 12.47], [4.967, 3.49, 5.916], [1.839, 7.519, 5.821], [1.415, 0.898, 12.845], [8.409, 1.913, 5.793], [7.998, 6.759, 7.668], [3.024, 1.074, 8.155], [6.219, 5.136, 22.161], [7.331, 3.386, 21.871], [4.29, 10.282, 19.672], [10.052, 10.383, 21.673], [4.901, 4.927, 16.037], [7.661, 1.636, 23.685], [0.894, 7.257, 17.818], [4.852, 1.633, 23.637], [10.051, 3.378, 21.669], [3.555, 10.383, 23.26], [4.787, 10.269, 17.736], [2.083, 10.382, 21.868], [7.332, 10.388, 21.872], [5.113, 9.347, 15.939], [0.967, 1.633, 22.15], [5.835, 5.128, 19.964], [0.969, 8.633, 22.153], [2.411, 8.634, 23.683], [2.41, 1.636, 23.676], [8.807, 3.383, 23.258], [0.969, 5.132, 22.151], [0.382, 1.535, 16.675], [9.412, 1.328, 18.307], [8.832, 9.128, 18.68], [6.22, 8.637, 22.159], [9.782, 2.57, 15.435], [1.815, 7.074, 19.451], [8.512, 5.665, 17.85], [4.803, 10.386, 21.677], [5.1, 7.072, 19.471], [1.965, 3.189, 19.389], [8.806, 10.385, 23.26], [7.663, 5.134, 23.687], [5.132, 3.196, 19.52], [10.105, 1.634, 23.63], [4.853, 5.134, 23.636], [2.081, 6.883, 21.869], [6.217, 1.636, 22.16], [6.427, 3.186, 17.903], [3.59, 3.802, 18.308], [3.555, 6.882, 23.261], [3.553, 3.383, 23.26], [10.346, 10.328, 19.407], [10.05, 6.882, 21.669], [4.853, 8.633, 23.633], [1.164, 8.144, 12.952], [2.41, 5.133, 23.682], [2.719, 9.308, 15.28], [6.088, 1.489, 20.026], [8.809, 6.883, 23.261], [7.663, 8.639, 23.687], [0.856, 1.611, 20.074], [6.688, 5.047, 17.054], [3.49, 6.449, 18.392], [4.802, 6.883, 21.676], [10.105, 5.131, 23.626], [4.802, 3.383, 21.678], [2.082, 3.385, 21.865], [10.105, 8.628, 23.629], [4.821, 7.709, 14.74], [0.826, 8.68, 20.13], [5.954, 8.824, 19.985], [3.534, 1.722, 19.668], [0.866, 8.725, 16.312], [0.754, 3.31, 17.88], [7.331, 6.887, 21.876], [8.237, 7.78, 17.392], [2.938, 7.706, 13.974], [1.046, 10.13, 17.836], [1.898, 6.962, 15.491], [9.588, 7.715, 15.991], [3.423, 8.479, 19.745], [7.238, 0.491, 18.064], [4.332, 7.366, 11.852], [9.572, 1.012, 13.744], [10.422, 10.344, 15.511], [7.025, 9.135, 16.402], [-0.011, 5.942, 12.117], [1.909, 4.264, 15.288], [6.222, 6.957, 17.773], [7.537, 5.114, 15.336], [10.04, 5.095, 15.814], [5.061, 0.499, 14.965], [9.153, 3.638, 19.3], [1.319, 5.084, 20.009], [3.021, 0.722, 14.184], [2.998, 5.51, 16.614], [5.746, 5.649, 13.878], [4.357, 2.481, 16.265]]}, "run_times": ["melt and quench of 2 cells with the learned potential PET-MAD, 64 runs (161 atoms): 3,834 to 8,552 s each on 4 vCPUs (AMD EPYC).", "r²SCAN relaxation, 128 runs (161 atoms): 103 to 1,333 s each on 16 vCPUs (AMD EPYC, Intel Xeon).", "HSE06 single point, 4 runs (161 atoms): 414 to 574 s each on 16 vCPUs (AMD EPYC)."]}